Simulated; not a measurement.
{"formula": "CrAsS3", "space_group": "Pnma", "property": "lattice thermal conductivity", "of": {"temperature_K": 600}, "method": {"name": "the phonons' Boltzmann equation with three-phonon, four-phonon and isotope scattering but none by spins, and wave-like tunnelling between branches, on forces from r²SCAN+rVV10", "program": "The DFT code, phono3py 4.13 and FourPhonon 1.3, with our own scripts for the force constants", "known_error": "In our test of r²SCAN+rVV10 near 300 K on 14 crystals of layers or chains, and none of molecules, it was typically a factor of 1.4 from the measured value, and mostly too high. None of those was a metal or a magnet, or held hydrogen."}, "notes": ["The crystal is taken as perfectly ordered, and any mixing of its elements on one kind of site, as in a solid solution, would usually lower the conductivity, and greatly if their masses differ widely.", "The conductivity is a mean over directions, for the perfect lattice as it is at 0 K, whether or not that survives to this temperature.", "The force constants were fitted to the forces in 70 randomly displaced supercells, with Born charges found by perturbation theory with PBEsol+U, on the crystal as relaxed in that, with a U of 2.8 eV on Cr.", "Across weak bonds the value is the least sure: in three layered crystals, other random supercells moved it by 11 to 24%, and the ratio of the best direction to the worst by up to 37%.", "The forces are those of the antiferromagnetic state that was calculated, at 0 K. Heat that the spins carry is left out, and so is their scattering of phonons. That scattering would lower the lattice's part, above all where the spins are disordered. In our test at 300 K, MnF₂, MnO and MnTe, and NiO and Fe₂O₃ with a U, came out at 0.7 to 1.4 times their measured conductivities, but Cr₂O₃ at 3.4 times.", "The strongest bonds set the cubic forces' share, which says little of a loosely held atom.", "The carriers' medians are weighted by the heat that each mode carries, and that of the free path needn't be the product of the other two. These medians follow whichever modes still carry the heat, so more scattering can raise them.", "The carriers' speed along a direction is only its part that way, and the figures that name no direction are of the mean.", "Branches are counted from the lowest at each wavevector.", "The phonons' mesh has 375 wavevectors, and a listed mode's share of the heat is that of all its equivalent wavevectors together. The modes nearest Γ also stand for the longer waves that the mesh misses, so their shares, and those of the lowest frequencies, depend on the mesh.", "Tunnelling between branches is in the conductivity, and is left out of the shares of the heat and of the medians.", "An element's sites are numbered in the order in which the structure lists them.", "The heat capacity and the diffusivity too are the vibrations' alone.", "Wavevectors q are in the reciprocal axes of the conventional cell.", "The remaining notes are on the crystal's structure and ground state.", "Without a U, the gap in r²SCAN+rVV10 of a compound with moments on an open d shell can be several times too narrow.", "r²SCAN+rVV10 can choose the wrong magnetic order, or give one to a crystal that really has none."], "caution": "The crystal's structure or ground state is in some doubt; see the notes after the results.", "values": {"conductivity_W_per_m_K": 3.1, "conductivity_by_axis_W_per_m_K": {"a": 1.2, "b": 7.3, "c": 0.83}, "isotopically_pure_conductivity_W_per_m_K": 3.1, "conductivity_in_100_nm_grains_W_per_m_K": 2.6, "conductivity_by_axis_within_one_100_nm_grain_W_per_m_K": {"a": 0.96, "b": 6.2, "c": 0.6}, "frequency_below_which_heat_is_carried_in_100_nm_grains_cm-1": {"50%": 97, "90%": 173}, "percent_of_heat_by_the_lowest_three_branches_in_100_nm_grains": 24, "lattice_thermal_diffusivity_mm2_per_s": 1.5, "isochoric_heat_capacity_MJ_per_m3_K": 2.07, "heat_carriers": {"median_free_path_nm": 9.8, "median_speed_km_per_s": 2.3, "median_lifetime_ps": 4.1, "percent_of_heat_capacity_that_carries_half_the_heat": 3.1}, "heat_carriers_along_the_best_direction": {"median_speed_km_per_s": 2.3, "median_lifetime_ps": 3.8, "percent_of_heat_capacity_that_carries_half_the_heat": 3.4}, "heat_carriers_along_the_worst_direction": {"median_speed_km_per_s": 1.7, "median_lifetime_ps": 13, "percent_of_heat_capacity_that_carries_half_the_heat": 0.12}, "frequency_below_which_heat_is_carried_cm-1": {"50%": 84, "90%": 161}, "percent_of_heat_by_frequency_cm-1": {"0 to 20": 6, "20 to 40": 17, "40 to 60": 15, "60 to 80": 8, "80 to 100": 14, "100 to 120": 15, "120 to 140": 9, "140 to 160": 5, "160 to 180": 4, "180 to 200": 2, "over 200": 5}, "percent_of_heat_by_branch": {"1": 11, "2": 10, "3": 10, "4": 3, "5": 9, "6": 5, "7 to 60": 52}, "modes_that_carry_the_most_heat": [{"branch": 3, "at": "q = (0, 1/15, 0)", "equivalent_wavevectors": 2, "frequency_cm-1": 37, "speed_km_per_s": 5.7, "lifetime_ps": 20, "percent_of_heat": 2.5}, {"branch": 5, "at": "q = (1/5, 1/15, 1/5)", "equivalent_wavevectors": 8, "frequency_cm-1": 53, "speed_km_per_s": 4.7, "lifetime_ps": 8.7, "percent_of_heat": 2.3}, {"branch": 3, "at": "q = (0, 1/15, 1/5)", "equivalent_wavevectors": 4, "frequency_cm-1": 41, "speed_km_per_s": 5.2, "lifetime_ps": 13, "percent_of_heat": 2.2}, {"branch": 2, "at": "q = (0, 0, 1/5)", "equivalent_wavevectors": 2, "frequency_cm-1": 13, "speed_km_per_s": 2.4, "lifetime_ps": 99, "percent_of_heat": 1.7}, {"branch": 1, "at": "q = (1/5, 1/15, 1/5)", "equivalent_wavevectors": 8, "frequency_cm-1": 24, "speed_km_per_s": 2.4, "lifetime_ps": 20, "percent_of_heat": 1.4}, {"branch": 1, "at": "q = (0, 1/15, 0)", "equivalent_wavevectors": 2, "frequency_cm-1": 16, "speed_km_per_s": 2.5, "lifetime_ps": 52, "percent_of_heat": 1.3}, {"branch": 5, "at": "q = (1/5, 1/15, 0)", "equivalent_wavevectors": 4, "frequency_cm-1": 51, "speed_km_per_s": 4.7, "lifetime_ps": 8.1, "percent_of_heat": 1.3}, {"branch": 3, "at": "q = (1/5, 0, 0)", "equivalent_wavevectors": 2, "frequency_cm-1": 27, "speed_km_per_s": 3.4, "lifetime_ps": 23, "percent_of_heat": 1.3}], "heat_capacity_weighted_anharmonic_linewidth_percent_of_frequency": 2.7, "cubic_forces_at_classical_thermal_displacements_percent_of_harmonic": 23, "four_phonon_percent_of_heat_carrying_phonons_scattering": 11, "tunnelling_percent_of_conductivity": 7}, "structure": {"cell": {"a": 8.727, "b": 3.484, "c": 12.791}, "sites": [["Cr", "4c", 0.1461, 0.25, 0.0436], ["As", "4c", 0.05, 0.25, 0.6484], ["S", "4c", 0.006, 0.25, 0.887], ["S", "4c", 0.1729, 0.25, 0.4882], ["S", "4c", 0.2898, 0.25, 0.2061]], "relaxed_in": "r²SCAN+rVV10", "starting_structure": "a calculated one from the Alexandria database"}, "ground_state": {"method": "r²SCAN+rVV10", "program": "dft", "energy_above_hull_meV_per_atom": 2, "magnetic_order": "antiferromagnetic", "kind_of_order_is_decided_in_this_method": false}, "notes_on_the_results": {"notes": ["The conductivity would be 15% higher without four-phonon scattering, and 7% lower in the relaxation-time approximation.", "Our own correction for the longest sound waves, which phono3py's mesh samples poorly, gives 8% of the conductivity.", "The grains' walls are taken to scatter every phonon. The conductivity in grains includes 0.21 W/(m K) of tunnelling, which was calculated again with the walls' scattering added to the modes' widths. The values by axis within one grain include tunnelling.", "Tunnelling isn't calculated again for the mean values without four-phonon scattering and with one isotope of each element, but is held at 0.21 W/(m K).", "By the fitted force constants, the lowest optical mode at Γ is 45 cm⁻¹, moving the atoms mostly along a, with 40% of its kinetic energy on S (18% on S3 and 12% on S1), 39% on As and 21% on Cr; and the lowest mode of the waves that double the cell, at q = (0, 0, 1/2), is 29 cm⁻¹, moving the atoms mostly along a, with 42% of its kinetic energy on S (14% on S1 and 14% on S3), 35% on As and 24% on Cr. Under 40 cm⁻¹ the fit can be off by tens of cm⁻¹, and can hide a weak instability. A mode can be low because its atoms are heavy, so these shares needn't show which atom is held most loosely.", "A separate calculation of its harmonic spectrum, by frozen waves, found no imaginary mode at its own wavevectors.", "The remaining notes are on the crystal's structure and ground state.", "Against the structure on which the magnetic orders were first compared, the lowest one's relaxation strains the crystal by up to 2.1% and shifts atoms by up to 0.07 Å."]}, "run_times": {"this_property": ["Drawing of randomly displaced supercells: 1 s on 4 vCPUs (AMD EPYC).", "r²SCAN+rVV10 single point, 74 runs (spin-polarised): from 18 s (60 atoms, 2×2×2 k-mesh) to 2.7 min (100 atoms, 2×2×2 k-mesh) on 16 vCPUs, summing to 71 min.", "PBEsol+U single point (20 atoms, 32 k-points, spin-polarised): 41 s on 4 vCPUs (Intel Xeon).", "PBEsol+U relaxation, 2 runs (20 atoms, spin-polarised): 49 s (165 k-points, 2 steps) and 66 s (60 k-points, 9 steps) on 16 vCPUs (Intel Xeon).", "PBEsol+U single point with band energies, 3 runs (20 atoms, 165 k-points, spin-polarised): from 30 s (bands at 8 k-points) to 37 s (bands at 12 k-points) on 16 vCPUs (Intel Xeon), summing to 1.7 min.", "PBEsol+U DFPT permittivity and Born charges with their ground state (20 atoms, 60 k-points, further k-points of its own for the field's response, spin-polarised): 3.1 min on 16 vCPUs (Intel Xeon).", "phono3py and FourPhonon, phonon Boltzmann transport with three-phonon scattering and randomly sampled four-phonon processes, after a fit of force constants to given forces (20 atoms, 375 three-phonon q-points): 4.0 min on 16 vCPUs (AMD EPYC).", "Together these used 22 vCPU-hours."]}}